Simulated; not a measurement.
{"series": "Pt(acac)2* → Pt(acac)* + acac* (acac is acetylacetonate, C5H7O2), on the clean faces of conductors", "what_changes": "the face", "about": "These values are gathered from the members' own records, and the series may have further members that aren't given here. A pair of members is compared in the methods that have both. The methods disagree on it if two put it in opposite orders, each by more than any stated margin, and it's otherwise too close to tell if one is within that margin. Signs are counted likewise. A percentage is null where the mean size is within the margin. Agreement between methods doesn't show that they're right.", "quantities": [{"quantity": "the reaction's energy, in eV", "methods_and_checks": ["Plane-wave PAW DFT. rev-vdW-DF2 made the structures and vibrations, from starts that learned potentials proposed, and r²SCAN+rVV10, optB88-vdW and RPBE are single points on those structures. optB88-vdW is close kin to rev-vdW-DF2, so their agreement shows little, and RPBE has no dispersion, so it binds large fragments too weakly. A star marks what is adsorbed. Each fragment is alone in its cell on a clean face, where a film that grows is crowded and rough. Energies are electronic, with no zero-point energy unless they say so. Against 9 binding energies of H, O and small molecules on Ru, Rh and Ir, derived from measurements, the mean absolute error was 0.33 eV (29% of the mean size) in rev-vdW-DF2, 0.49 (43%) in r²SCAN+rVV10, 0.33 (29%) in optB88-vdW and 0.29 (25%) in RPBE. In rev-vdW-DF2, all of them were too strong. RPBE's error is mostly that of NH₃ and two alkanes, which it binds too weakly or not at all. In rev-vdW-DF2, 7 differences between them of over 0.2 eV (0.61 on average) were 25% off, and 100% had the right sign. So rev-vdW-DF2 missed our pass mark (0.2 eV and 25%, with differences under 50% off and 85% right in sign). Trends between faces are barely tested. No measured case had a halogen, a precursor or a large ligand, or was on Mo or a compound. In all 26 whole reactions that were checked against tabulated enthalpies (of metal halides, carbonyls and RuO₄), all four methods put the way from the gaseous precursor to the film too far uphill, by a mean 1.6 to 1.9 eV a molecule (47% to 57% of the mean size). Their spread doesn't show this error, and how it's shared among the steps is unknown."], "members": [{"member": "Pt(111)", "note": "Pt(acac)2* is taken as it lands from the gas, with no full bond from its Pt to the slab. A form with one may be much lower, and may be the one in which it lands on another face.", "rev-vdW-DF2": 0.47, "r²SCAN+rVV10": 0.54, "optB88-vdW": 0.58, "RPBE": -0.31}, {"member": "PtSi(011)", "rev-vdW-DF2": -3.31, "r²SCAN+rVV10": -3.7, "optB88-vdW": -3.17, "RPBE": -2.72}], "agreement": {"margin": 0.05, "all methods but RPBE": {"on_each_member's_sign": {"agree": 2, "disagree": 0}, "on_each_pair's_order": {"agree": 1, "disagree": 0}}, "all methods": {"on_each_member's_sign": {"agree": 1, "disagree": 1}, "on_each_pair's_order": {"agree": 1, "disagree": 0}}, "r²SCAN+rVV10 against rev-vdW-DF2": {"on_each_member's_sign": {"agree": 2, "disagree": 0}, "on_each_pair's_order": {"agree": 1, "disagree": 0}, "mean_difference": -0.16, "mean_absolute_difference_as_percent_of_the_mean_size": 12.2, "mean_absolute_difference_in_changes_between_members_as_percent_of_their_mean_size": 12.2}, "optB88-vdW against rev-vdW-DF2": {"on_each_member's_sign": {"agree": 2, "disagree": 0}, "on_each_pair's_order": {"agree": 1, "disagree": 0}, "mean_difference": 0.125, "mean_absolute_difference_as_percent_of_the_mean_size": 6.6, "mean_absolute_difference_in_changes_between_members_as_percent_of_their_mean_size": 0.8}, "RPBE against rev-vdW-DF2": {"on_each_member's_sign": {"agree": 1, "disagree": 1}, "on_each_pair's_order": {"agree": 1, "disagree": 0}, "mean_difference": -0.095, "mean_absolute_difference_as_percent_of_the_mean_size": 36.2, "mean_absolute_difference_in_changes_between_members_as_percent_of_their_mean_size": 36.2}}}, {"quantity": "the barrier, as the rise from the reactants to the highest of them, the top and the products, in eV", "methods_and_checks": ["Plane-wave PAW DFT. rev-vdW-DF2 made the structures and vibrations, from starts that learned potentials proposed, and r²SCAN+rVV10, optB88-vdW and RPBE are single points on those structures. optB88-vdW is close kin to rev-vdW-DF2, so their agreement shows little, and RPBE has no dispersion, so it binds large fragments too weakly. A star marks what is adsorbed. Each fragment is alone in its cell on a clean face, where a film that grows is crowded and rough. Energies are electronic, with no zero-point energy unless they say so. Against 15 barriers of small molecules on Ru, Rh, Ir and NiAl, derived from measurements (three are those of functionals that match molecular beams, one of them RPBE), the mean absolute error was 0.41 eV (46% of the mean size) in rev-vdW-DF2, 0.50 (55%) in r²SCAN+rVV10, 0.35 (39%) in optB88-vdW and 0.16 (18%) in RPBE. On average rev-vdW-DF2 put the 7 from the gas 0.56 eV (77%) too low, the 5 splittings on the surface 0.29 eV (31%) too low and the 3 recombinations 0.28 eV (22%) too high. In rev-vdW-DF2, 29 differences between them of over 0.2 eV (0.87 on average) were 58% off, and 86% had the right sign. So rev-vdW-DF2 missed our pass mark (0.2 eV and 25%, with differences under 50% off and 85% right in sign). RPBE met it. Trends between faces are barely tested. No measured case had a halogen, a precursor or a large ligand, or was on Mo or a silicide. In all 26 whole reactions that were checked against tabulated enthalpies (of metal halides, carbonyls and RuO₄), all four methods put the way from the gaseous precursor to the film too far uphill, by a mean 1.6 to 1.9 eV a molecule (47% to 57% of the mean size). Their spread doesn't show this error, and how it's shared among the steps is unknown."], "members": [{"member": "Pt(111)", "note": "The saddle's mode hardly changes the reacting Pt–O distance, so it's mainly another motion, such as a turn, a slide or an approach to the slab. Pt(acac)2* is taken as it lands from the gas, with no full bond from its Pt to the slab. A form with one may be much lower, and may be the one in which it lands on another face.", "rev-vdW-DF2": 1.03, "r²SCAN+rVV10": 1.06, "optB88-vdW": 1.06, "RPBE": 0.65}, {"member": "PtSi(011)", "note": "The reactants are still whole on both sides of this saddle, so it only changes how they're bound.", "rev-vdW-DF2": 0.2, "r²SCAN+rVV10": 0.18, "optB88-vdW": 0.3, "RPBE": 0.82}], "agreement": {"margin": 0.05, "all methods but RPBE": {"on_each_member's_sign": {"agree": 2, "disagree": 0}, "on_each_pair's_order": {"agree": 1, "disagree": 0}}, "all methods": {"on_each_member's_sign": {"agree": 2, "disagree": 0}, "on_each_pair's_order": {"agree": 0, "disagree": 1}}, "r²SCAN+rVV10 against rev-vdW-DF2": {"on_each_member's_sign": {"agree": 2, "disagree": 0}, "on_each_pair's_order": {"agree": 1, "disagree": 0}, "mean_difference": 0.005, "mean_absolute_difference_as_percent_of_the_mean_size": 4.1, "mean_absolute_difference_in_changes_between_members_as_percent_of_their_mean_size": 6.0}, "optB88-vdW against rev-vdW-DF2": {"on_each_member's_sign": {"agree": 2, "disagree": 0}, "on_each_pair's_order": {"agree": 1, "disagree": 0}, "mean_difference": 0.065, "mean_absolute_difference_as_percent_of_the_mean_size": 10.6, "mean_absolute_difference_in_changes_between_members_as_percent_of_their_mean_size": 8.4}, "RPBE against rev-vdW-DF2": {"on_each_member's_sign": {"agree": 2, "disagree": 0}, "on_each_pair's_order": {"agree": 0, "disagree": 1}, "mean_difference": 0.12, "mean_absolute_difference_as_percent_of_the_mean_size": 81.3, "mean_absolute_difference_in_changes_between_members_as_percent_of_their_mean_size": 120.5}}}]}